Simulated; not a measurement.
{"formula": "AgRuO4", "space_group": "I-4", "property": "lattice thermal conductivity", "of": {"temperature_K": 600}, "method": {"name": "the phonons' Boltzmann equation with three-phonon, four-phonon and isotope scattering but none by electrons or spins, and wave-like tunnelling between branches, on forces from r²SCAN", "program": "The DFT code, phono3py 4.13 and FourPhonon 1.3, with our own scripts for the force constants", "known_error": "In our tests near 300 K, some in PBEsol, crystals that were too anharmonic for this method or had imaginary modes came out at 0.3 to 4 times the measured value."}, "notes": ["The crystal is taken as perfectly ordered, and any mixing of its elements on one kind of site, as in a solid solution, would usually lower the conductivity, and greatly if their masses differ widely.", "The supercells' electrons are smeared by 0.2 eV, which weakens any anomaly that comes from the Fermi surface.", "Wavevectors q are in the reciprocal axes of the conventional cell.", "The remaining notes are on the crystal's structure and ground state.", "Without a U, r²SCAN can turn an insulating oxide or halide with moments into a metal.", "r²SCAN can give a metal moments that are too large, or that the real one lacks, and can choose the wrong order."], "caution": "Some of these results are doubtful; see the notes after them.", "structure": {"cell": {"a": 6.535, "c": 4.57}, "sites": [["Ag", "2a", 0, 0, 0], ["Ru", "2c", 0, 0.5, 0.25], ["O", "8g", 0.1171, 0.3183, 0.028]], "relaxed_in": "r²SCAN", "starting_structure": "a calculated one from the Alexandria database"}, "values": {"conductivity_W_per_m_K": null}, "ground_state": {"method": "r²SCAN", "program": "dft", "energy_above_hull_meV_per_atom": 99, "magnetic_order": "ferromagnetic", "kind_of_order_is_decided_in_this_method": false}, "notes_on_the_results": {"notes": ["The conductivity isn't settled, since at 600 K the calculated widths of its phonons are on average 22.4% of their frequencies, counting none as over 100%, and we trust this perturbation theory only up to 8%. Without four-phonon scattering, whose calculated rates are unsure once they are so high, the mean width would be 10.0%. The fitted force constants give no imaginary phonon.", "The solution itself came to 0.82 W/(m K), as a mean over directions. That and the figures below may be far off, and count as no values. In our tests, crystals that were too anharmonic mostly came out at 0.4 to 0.9 times their measured conductivities, but CuI at 4 times. The force constants were fitted to the forces in 244 randomly displaced supercells, without the long-range forces of Born charges, which need a gap.", "By direction, the solution came to 1.01 W/(m K) in the plane of a and b, and 0.44 along c.", "The forces are those of the ferromagnetic state that was calculated, at 0 K. Heat that the spins carry is left out, and so is their scattering of phonons. That scattering would lower the lattice's part, above all where the spins are disordered. In r²SCAN the crystal has no gap, or one of under 0.1 eV. Heat that electrons carry, which is most of a good metal's, is left out, and so is their scattering of phonons. In our test, InAs, InSb and black phosphorus, whose calculated gaps are under 0.1 eV, came within 13% of their measured conductivities. Cu, TiC and θ-TaN came within 15% of the lattice's part in published calculations that have that scattering, but W was 4 times as high. Al was about 2 to 3.5 times as high as published even without it. TiN, HfN, TaC and NbC, which were checked for their high values, were 4 to 9 times as high as published lattice parts.", "The heat capacity is 2.36 MJ/(m³ K). In displacements as large as classical thermal motion's, the cubic forces are 27% of the harmonic ones. The strongest bonds set that figure, which says little of a loosely held atom. Over all the modes, most of which carry little heat, the phonons' widths are on average 22.4% of their frequencies, and would be 10.0% without four-phonon scattering. Four-phonon collisions make 44% of the scattering of those that carry the heat.", "Half of the heat is carried by phonons below 39 cm⁻¹, and nine tenths below 165, in a spectrum that reaches 841 and whose widest gap runs from 345 to 732. Half is carried by free paths of over 1.7 nm, in modes that hold 2.9% of the heat capacity. Half is carried by phonons that are faster than 1.6 km/s, and half by those that live longer than 1.0 ps. These medians follow whichever modes still carry the heat, so more scattering can raise them. Those figures are of the mean over directions. In the worst one, half of the heat is carried by modes that hold 0.37% of the heat capacity, and the carriers' velocities have a median component that way of 0.91 km/s, and their lifetimes a median of 2.2 ps. In the best, those are 1.7%, 1.5 km/s and 0.97 ps.", "By frequency, in steps of 50 cm⁻¹ from zero, the shares of the heat are 65, 19, 4, 4, 1 and 2%, with 5% above 300. By branch, counted from the lowest at each wavevector, the first 6 carry 17, 32, 30, 4, 1 and 1%, and the other 12 together 15%.", "These are the 8 modes with the largest shares of the heat on this mesh of 2,106 wavevectors, each with its number of equivalent wavevectors, its frequency, speed and lifetime, and their joint share: branch 3 at q = (1/9, 0, 0), ×4, 17 cm⁻¹, 3.0 km/s, 6.0 ps, 2.3%; branch 3 at q = (1/9, 0, 1/13), ×8, 20 cm⁻¹, 2.7 km/s, 4.0 ps, 2.0%; branch 2 at q = (1/9, 0, 0), ×4, 7 cm⁻¹, 1.3 km/s, 25 ps, 1.7%; branch 1 at q = (1/9, 0, 0), ×4, 7 cm⁻¹, 1.3 km/s, 21 ps, 1.5%; branch 2 at q = (1/9, 1/9, 1/13), ×8, 18 cm⁻¹, 2.2 km/s, 4.4 ps, 1.3%; branch 2 at q = (1/9, 0, 1/13), ×8, 10 cm⁻¹, 1.4 km/s, 9.1 ps, 1.3%; branch 2 at q = (1/9, 1/9, 0), ×4, 17 cm⁻¹, 2.5 km/s, 5.3 ps, 1.3%; branch 1 at q = (1/9, 0, 1/13), ×8, 9 cm⁻¹, 1.1 km/s, 13 ps, 1.1%. The modes nearest Γ also stand for the longer waves that the mesh misses, so their shares, and those of the lowest frequencies, depend on the mesh. The four-phonon rates are sampled at random, so the lifetime and share of a mode that is scattered mostly that way can be far off.", "It would be 53% higher without four-phonon scattering, the same with one isotope of each element, and the same by relaxation times, which treat every collision as resisting the flow. Tunnelling between modes gives 57% of it, or 0.47 W/(m K), which is left out of the shares of the heat above. Our own correction for the longest sound waves, which phono3py's mesh samples poorly, gives 3% of the conductivity. In grains of 100 nm, whose walls scatter every phonon, it is 0.81 W/(m K), or 99% as much. That includes 0.47 W/(m K) of tunnelling, which was calculated again with the walls' scattering added to the modes' widths. Of the heat in those grains, tunnelling aside, half is carried below 41 cm⁻¹ and nine tenths below 171, and the lowest three branches carry 78%. With tunnelling, the conductivity within such a grain is 0.99 W/(m K) along a, 0.99 along b and 0.43 along c. Tunnelling isn't calculated again for the mean values without four-phonon scattering and with one isotope of each element, but is held at 0.47 W/(m K).", "By the fitted force constants, the lowest optical mode at Γ is 67 cm⁻¹, moving the atoms mostly along c, with 60% of its kinetic energy on Ag, 24% on Ru and 15% on O; and the lowest mode of the waves that double the cell, at q = (1/2, 0, 1/2), is 31 cm⁻¹, with 54% of its kinetic energy on Ag, 27% on Ru and 18% on O. Under 40 cm⁻¹ the fit can be off by tens of cm⁻¹, and can hide a weak instability. A mode can be low because its atoms are heavy, so these shares needn't show which atom is held most loosely.", "At 600 K its phonons are strongly damped. Heat then also shifts their frequencies, which is left out, and can change the value by a third or more.", "Its harmonic spectrum, by frozen waves, leaves it unsettled whether any mode is imaginary.", "The remaining notes are on the crystal's structure and ground state.", "Another structure of this formula, one from the Materials Project in space group I4_1/a, lies 83 meV per atom below the crystal.", "The magnetic order is undecided, since the lowest states are too close to rank with confidence.", "The Ru ions lie on a symmetry axis and, by a rough count from the net moment, may have their d level partly filled. Uniform strains that split it led to no clearly lower state, but no run started from a Jahn–Teller distortion that alternates from ion to ion. So r²SCAN could have missed a gap that needs such a distortion, or an order of the orbitals or charges.", "The ground state leaves out spin–orbit coupling, which is strong on Ru, and can change or remove the moments, and with them the order and any gap."]}, "run_times": {"this_property": ["Drawing of randomly displaced supercells: 2 s on 4 vCPUs (AMD EPYC).", "r²SCAN single point, 248 runs (spin-polarised): from 13 s (18 atoms, 48 k-points) to 1.7 min (30 atoms, 54 k-points) on 16 vCPUs (Intel Xeon), summing to 2.9 h.", "phono3py and FourPhonon, phonon Boltzmann transport with three-phonon scattering and randomly sampled four-phonon processes, after a fit of force constants to given forces (6 atoms, 2,106 three-phonon q-points): 4.0 min on 16 vCPUs (AMD EPYC).", "Together these used 47 vCPU-hours."]}}